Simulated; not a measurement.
{"material": "amorphous SiO₂/largely crystalline HfO₂ with an oxide layer of 75% Ti and 25% Ce", "family": "dipole layers between amorphous silica and largely crystalline hafnia", "design": {"dopant": "Ti", "codopant": "Ce", "share": 25}, "added_cations_1e14_per_cm2": {"Ce": 1.81, "Ti": 5.44}, "method": "Learned potentials made this structure. NEP89 quenched the two films, and PET-MAD relaxed them, and then, with every mass set to 25 u, melted the middle of the stack at 5000 K, held it at 3200 K for 4.5 ps, cooled it to 1400 K in 9 ps and then to 100 K, and relaxed it. r²SCAN at 500 eV (PAW, Γ point, dipole correction) then relaxed it for up to 12 steps, towards 0.12 eV/Å. Atoms tagged 0 stayed where the potentials put them, and those tagged 2 moved as one body. The undoped stacks' and crystalline oxides' values were calculated beforehand in the DFT code, with the same PAW files. A threshold shift is the vacuum step of a blank, which is the same stack with a layer of HfO₂, less this stack's.", "check_against_measurements": "This method missed its check: for six elements, differences between mean shifts were 0.32 V off, where 0.25 was allowed and predicting no change gives 0.44. That supports a large change's direction, and not its size. The other quantities are unchecked. No measured shift was compared for Ce. Measured with Ti alone, in other stacks: about +0.25 V for 1 nm of its oxide (Maeng et al., Applied Physics Letters 96, 082905, 2010).", "limits": "There is no silicon channel, gate metal or fixed charge, and the layer was put at the interface by hand. The potentials have no explicit long-range electrostatics. PET-MAD's energies favour large dipoles more than r²SCAN's do, so it probably exaggerates differences between layers. The slab's free faces can set its gap. The melt's height is fixed by an assumed volume for each oxide, which the added thickness mostly repeats.", "note": "This is one small glass. Its step scatters from glass to glass by 0.6 to 1.2 V, depending on the layer, so only the mean of many is a prediction. A state's shares are as the DFT code divides it among the atoms, and another division would give other shares.", "zero_of_the_shifts": "The blank only adds HfO₂ to HfO₂, which should shift nothing, yet its vacuum step lies 0.26 ± 0.05 V from that of the stack with no layer, for an unknown cause. So the zero of these shifts is unsure by about that much, and those from the blank were mostly more negative than the measured ones.", "threshold_shift_of_all_cells_V": {"mean": -0.278, "standard_error": 0.061, "cells": 122, "mean_from_the_stack_with_no_layer": -0.015}, "r2SCAN": {"vacuum_step_hafnia_less_silica_eV": -1.685, "slab_gap_eV": 1.423, "highest_filled_state_shares": {"O": 0.95, "Si": 0.0, "Hf": 0.05, "Ti": 0.0, "Ce": 0.0}, "lowest_empty_state_shares": {"O": 0.03, "Si": 0.0, "Hf": 0.0, "Ti": 0.0, "Ce": 0.96}, "threshold_shift_V": 0.409, "largest_force_left_eV_per_angstrom": 0.116, "dopants": {"Ce": {"effective_coordination_number": 4.49, "oxygen_bond_angstrom": 2.212, "share_of_its_oxygens_on_Si": 0.44, "share_of_its_oxygens_on_Hf": 0.33}, "Ti": {"effective_coordination_number": 5.14, "oxygen_bond_angstrom": 1.929, "share_of_its_oxygens_on_Si": 0.25, "share_of_its_oxygens_on_Hf": 0.64}}, "Si_O_Si_bridges": 42, "oxygens_on_one_Si": 12, "O_O_bonds": 0}, "structure_from_the_learned_potentials": {"cell_angstrom": [10.5, 10.5, 29.0], "elements": "O O O O O O Si O Si Si Si O O O O O Si Si Si O O O O O O Si Si Si O O O Si O O O O Si O O O O Si O O O O Si Si O O Si Si O O Si O O O O O Si Si Si Si O O O Si O O O Si O O Hf O O Hf Hf Hf O O O Hf O O O O Hf O O O Hf O O Hf O O O O Hf O Hf O O Hf O O O O O O Hf Hf Hf O Hf Hf O O O Hf Hf O Hf O O O Hf O Hf O O O O O O O O Hf Hf O O Hf O O O O O Ti O Ti O O Ce O Ti O O O Ce O O Ti Ti O Ti O", "tags": "010001100100101110101101100111011110100001101111011100001100000110101010222211121121122122122121222111221222211122111111122211121211212121222211111111111111111111111111", "positions_angstrom": [[2.609, 7.785, 8.206], [5.394, 3.292, 12.17], [5.663, 5.964, 8.423], [4.306, 8.141, 6.258], [8.296, 1.01, 6.094], [9.161, 7.357, 11.835], [9.899, 10.451, 12.26], [8.242, 5.737, 7.418], [5.286, 4.387, 8.356], [9.493, 3.528, 11.527], [10.488, 8.053, 6.372], [6.395, 3.799, 7.347], [3.049, 2.723, 11.32], [2.153, 3.563, 5.638], [5.179, 3.776, 9.807], [1.341, 9.772, 9.282], [2.053, 3.958, 11.647], [8.825, 5.439, 5.931], [1.271, 8.182, 9.025], [3.838, 4.085, 7.695], [4.792, 1.264, 10.131], [2.795, 4.804, 12.835], [0.274, 1.742, 5.927], [10.131, 0.595, 10.796], [3.859, 7.524, 11.92], [6.728, 1.001, 6.424], [0.624, 3.317, 6.172], [3.234, 2.243, 15.554], [7.903, 6.814, 9.642], [0.406, 9.175, 12.352], [6.477, 1.127, 8.052], [5.7, 0.271, 9.229], [2.498, 9.379, 17.724], [6.618, 10.037, 10.374], [8.356, 10.015, 12.408], [6.797, 8.0, 7.442], [0.781, 3.364, 9.257], [1.538, 8.068, 5.854], [9.853, 0.628, 8.122], [2.889, 5.972, 6.182], [6.051, 10.086, 6.0], [0.263, 7.636, 11.874], [1.382, 1.858, 9.297], [4.785, 4.361, 5.278], [6.191, 0.758, 12.821], [1.664, 4.44, 10.12], [6.766, 9.997, 12.017], [0.403, 0.572, 9.374], [9.567, 6.902, 5.634], [9.823, 3.276, 9.962], [5.391, 7.22, 12.441], [8.065, 6.354, 11.179], [9.976, 4.324, 5.602], [4.895, 9.647, 8.322], [7.15, 6.618, 8.235], [6.222, 2.207, 5.441], [4.246, 2.304, 16.859], [0.966, 7.436, 10.42], [7.487, 4.775, 5.168], [0.604, 3.731, 7.726], [3.409, 4.463, 6.16], [5.507, 8.925, 7.004], [6.265, 3.812, 5.727], [4.621, 2.694, 10.882], [4.866, 6.25, 13.679], [0.049, 7.833, 8.023], [8.598, 2.44, 12.248], [2.859, 7.511, 6.622], [8.704, 4.927, 11.533], [9.984, 9.557, 6.022], [10.295, 0.778, 13.607], [9.77, 0.587, 6.515], [8.847, 3.608, 21.817], [1.854, 8.859, 21.824], [7.097, 10.273, 22.303], [3.597, 1.213, 23.832], [1.93, 4.603, 18.361], [5.413, 3.351, 19.795], [1.88, 3.16, 19.754], [5.349, 2.36, 23.405], [1.969, 7.003, 17.906], [3.482, 7.423, 20.025], [3.603, 8.904, 23.783], [1.868, 8.588, 19.541], [3.964, 2.469, 14.149], [1.85, 6.137, 22.015], [7.1, 6.464, 23.827], [10.467, 2.213, 20.072], [7.099, 5.023, 22.301], [1.85, 3.609, 21.82], [5.468, 10.374, 18.082], [5.352, 3.606, 21.818], [3.598, 10.272, 22.306], [9.254, 2.586, 17.948], [8.849, 8.857, 21.821], [7.186, 0.908, 17.607], [0.1, 6.464, 23.829], [5.348, 0.886, 22.017], [7.099, 1.214, 23.827], [8.889, 5.122, 18.518], [8.721, 8.769, 19.617], [9.37, 3.64, 14.834], [8.848, 2.361, 23.402], [3.6, 3.655, 23.777], [7.105, 5.372, 16.571], [1.851, 7.608, 23.407], [1.85, 0.887, 22.016], [0.098, 1.215, 23.83], [3.601, 6.462, 23.828], [3.807, 2.173, 19.583], [8.277, 7.736, 17.994], [3.633, 4.681, 20.238], [0.099, 10.274, 22.305], [3.6, 5.023, 22.301], [8.806, 3.482, 19.753], [6.114, 8.65, 12.637], [3.62, 5.972, 18.663], [3.53, 0.655, 18.08], [8.751, 10.448, 18.406], [7.516, 0.508, 15.684], [7.019, 2.774, 16.73], [5.35, 7.609, 23.403], [1.849, 2.36, 23.405], [0.098, 8.905, 23.78], [5.384, 8.808, 19.694], [3.573, 10.006, 20.021], [7.054, 4.755, 20.187], [8.849, 0.884, 22.015], [8.713, 4.104, 16.627], [5.348, 8.858, 21.818], [0.852, 0.187, 15.215], [7.03, 9.971, 20.21], [5.35, 6.135, 22.012], [0.186, 4.715, 20.13], [7.097, 8.906, 23.777], [1.71, 1.535, 18.464], [7.099, 3.657, 23.779], [7.006, 7.511, 20.139], [0.096, 3.656, 23.776], [0.099, 5.024, 22.302], [8.85, 7.609, 23.406], [8.85, 6.136, 22.015], [0.221, 9.977, 19.932], [7.055, 6.297, 18.524], [2.745, 0.671, 15.783], [3.105, 8.432, 14.583], [6.539, 6.334, 11.719], [2.178, 6.297, 15.285], [5.231, 7.275, 18.21], [2.963, 6.971, 13.481], [0.524, 3.663, 12.285], [5.682, 4.11, 16.357], [7.047, 2.265, 19.387], [10.475, 0.789, 16.726], [0.822, 4.694, 14.672], [1.072, 6.744, 12.95], [0.349, 5.787, 18.501], [1.787, 3.01, 15.487], [5.249, 4.65, 18.229], [0.658, 8.757, 15.63], [7.554, 1.857, 14.061], [6.351, 3.812, 14.517], [0.085, 7.4, 19.484], [2.159, 7.998, 16.123], [10.378, 1.002, 18.579], [10.438, 5.321, 16.645], [4.743, 4.115, 13.691], [4.201, 4.617, 15.569]]}, "structure_after_r2SCAN": {"cell_angstrom": [10.5, 10.5, 29.0], "elements": "O O O O O O Si O Si Si Si O O O O O Si Si Si O O O O O O Si Si Si O O O Si O O O O Si O O O O Si O O O O Si Si O O Si Si O O Si O O O O O Si Si Si Si O O O Si O O O Si O O Hf O O Hf Hf Hf O O O Hf O O O O Hf O O O Hf O O Hf O O O O Hf O Hf O O Hf O O O O O O Hf Hf Hf O Hf Hf O O O Hf Hf O Hf O O O Hf O Hf O O O O O O O O Hf Hf O O Hf O O O O O Ti O Ti O O Ce O Ti O O O Ce O O Ti Ti O Ti O", "tags": "010001100100101110101101100111011110100001101111011100001100000110101010222211121121122122122121222111221222211122111111122211121211212121222211111111111111111111111111", "positions_angstrom": [[2.609, 7.785, 8.206], [5.436, 3.229, 12.143], [5.663, 5.964, 8.423], [4.306, 8.141, 6.258], [8.296, 1.01, 6.094], [9.167, 7.352, 11.832], [9.902, 10.436, 12.234], [8.242, 5.737, 7.418], [5.286, 4.387, 8.356], [9.504, 3.491, 11.506], [10.488, 8.053, 6.372], [6.395, 3.799, 7.347], [3.066, 2.689, 11.305], [2.153, 3.563, 5.638], [5.184, 3.754, 9.799], [1.351, 9.768, 9.27], [2.06, 3.913, 11.624], [8.825, 5.439, 5.931], [1.272, 8.181, 9.016], [3.838, 4.085, 7.695], [4.807, 1.226, 10.129], [2.797, 4.764, 12.809], [0.274, 1.742, 5.927], [10.142, 0.58, 10.778], [3.896, 7.43, 11.886], [6.728, 1.001, 6.424], [0.624, 3.317, 6.172], [3.237, 2.172, 15.474], [7.904, 6.811, 9.644], [0.416, 9.163, 12.356], [6.477, 1.127, 8.052], [5.718, 0.251, 9.217], [2.447, 9.293, 17.64], [6.649, 9.99, 10.332], [8.359, 9.996, 12.392], [6.797, 8.0, 7.442], [0.793, 3.347, 9.244], [1.538, 8.068, 5.854], [9.853, 0.628, 8.122], [2.889, 5.972, 6.182], [6.051, 10.086, 6.0], [0.268, 7.628, 11.86], [1.4, 1.845, 9.283], [4.785, 4.361, 5.278], [6.157, 0.68, 12.748], [1.676, 4.42, 10.112], [6.78, 9.928, 11.969], [0.413, 0.564, 9.358], [9.567, 6.902, 5.634], [9.834, 3.247, 9.942], [5.423, 7.142, 12.422], [8.094, 6.327, 11.17], [9.976, 4.324, 5.602], [4.895, 9.647, 8.322], [7.15, 6.618, 8.235], [6.222, 2.207, 5.441], [4.248, 2.243, 16.787], [0.968, 7.432, 10.41], [7.487, 4.775, 5.168], [0.604, 3.731, 7.726], [3.409, 4.463, 6.16], [5.507, 8.925, 7.004], [6.265, 3.812, 5.727], [4.638, 2.658, 10.859], [4.885, 6.19, 13.664], [0.049, 7.833, 8.023], [8.58, 2.411, 12.203], [2.859, 7.511, 6.622], [8.772, 4.919, 11.521], [9.984, 9.557, 6.022], [10.294, 0.793, 13.558], [9.77, 0.587, 6.515], [8.758, 3.506, 21.709], [1.765, 8.757, 21.716], [7.008, 10.171, 22.194], [3.508, 1.111, 23.723], [1.846, 4.523, 18.254], [5.327, 3.274, 19.692], [1.792, 3.08, 19.651], [5.26, 2.258, 23.297], [1.888, 6.932, 17.83], [3.405, 7.334, 19.935], [3.514, 8.802, 23.674], [1.793, 8.502, 19.454], [3.994, 2.374, 14.081], [1.761, 6.035, 21.906], [7.011, 6.362, 23.718], [10.378, 2.118, 19.986], [7.01, 4.921, 22.193], [1.761, 3.507, 21.712], [5.379, 10.278, 17.975], [5.263, 3.504, 21.71], [3.509, 10.17, 22.198], [9.242, 2.546, 17.837], [8.76, 8.755, 21.712], [7.092, 0.804, 17.495], [0.011, 6.361, 23.72], [5.258, 0.784, 21.908], [7.01, 1.112, 23.719], [8.811, 5.047, 18.421], [8.646, 8.698, 19.505], [9.352, 3.619, 14.743], [8.759, 2.258, 23.294], [3.511, 3.553, 23.668], [7.029, 5.283, 16.504], [1.762, 7.506, 23.298], [1.76, 0.785, 21.908], [0.009, 1.113, 23.721], [3.512, 6.36, 23.719], [3.731, 2.092, 19.484], [8.218, 7.664, 17.889], [3.549, 4.591, 20.128], [0.01, 10.172, 22.197], [3.51, 4.921, 22.192], [8.724, 3.394, 19.644], [6.151, 8.573, 12.592], [3.54, 5.898, 18.57], [3.465, 0.58, 17.998], [8.67, 10.403, 18.32], [7.436, 0.402, 15.591], [7.01, 2.68, 16.588], [5.261, 7.507, 23.294], [1.76, 2.258, 23.296], [0.009, 8.803, 23.672], [5.302, 8.722, 19.59], [3.484, 9.924, 19.922], [6.97, 4.666, 20.08], [8.76, 0.782, 21.906], [8.651, 4.044, 16.53], [5.258, 8.755, 21.709], [0.851, 0.158, 15.133], [6.939, 9.897, 20.091], [5.261, 6.033, 21.904], [0.105, 4.623, 20.027], [7.008, 8.804, 23.669], [1.637, 1.468, 18.365], [7.01, 3.555, 23.67], [6.94, 7.434, 20.031], [0.007, 3.554, 23.667], [0.01, 4.922, 22.194], [8.761, 7.507, 23.297], [8.761, 6.034, 21.906], [0.145, 9.886, 19.823], [6.985, 6.229, 18.428], [2.749, 0.602, 15.747], [3.134, 8.37, 14.534], [6.576, 6.247, 11.727], [2.181, 6.239, 15.236], [5.15, 7.199, 18.116], [2.974, 6.912, 13.437], [0.538, 3.602, 12.264], [5.611, 3.996, 16.293], [6.962, 2.205, 19.224], [10.414, 0.686, 16.625], [0.805, 4.649, 14.634], [1.085, 6.711, 12.912], [0.272, 5.718, 18.41], [1.77, 2.898, 15.38], [5.16, 4.574, 18.13], [0.671, 8.716, 15.516], [7.479, 1.801, 13.984], [6.328, 3.792, 14.468], [0.004, 7.313, 19.399], [2.152, 7.962, 16.059], [10.305, 0.93, 18.478], [10.372, 5.292, 16.552], [4.73, 4.066, 13.631], [4.129, 4.508, 15.49]]}, "run_times": ["melt and quench of 2 cells with the learned potential PET-MAD, 64 runs (168 atoms): 2,931 to 5,860 s each on 4 vCPUs (AMD EPYC).", "r²SCAN relaxation, 128 runs (168 atoms): 215 to 11,271 s each on 16 vCPUs (AMD EPYC, Intel Xeon).", "HSE06 single point, 4 runs (168 atoms): 455 to 694 s each on 16 vCPUs (AMD EPYC)."]}